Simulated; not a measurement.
{"formula": "Tc2C", "space_group": "P6_3/mmc", "property": "orbital make-up of the electronic states", "method": {"name": "r²SCAN, with Löwdin's projections of the states", "program": "our DFT code", "known_error": "In our tests on 61 crystals, our DFT code and VASP agreed within 0.05 eV on a centre and 1 point on a share nine times in ten, but another choice of orbitals often changes a share by 10 to 60% of itself, and typically moves a centre by 0.1 eV, or by 0.3 for an early metal's d and 0.7 for a metal's p."}, "notes": ["Our DFT code projects the states on free atoms' orbitals, made orthogonal by Löwdin's method, and our own script averages over energy, so counts and shares are approximate.", "A shell's centre is the mean energy of the middle 80% of its filled states, over all its element's atoms, and its marks are the means around their 10% and 90% points. Its count includes its share of the bonds, so a formally empty shell has one too.", "Energies are from the Fermi level, and states are counted down to −12 eV, or −17 for C 2p. A shell may have gaps between its marks, so its centre is a mean and needn't be a level. Weight in a distant band can pull a mark far out, and the centre too.", "Densities of states are of both spins, and are converged to about 5%, except beside narrow peaks and in dips. Those at the Fermi level are averaged over about 0.1 eV, so beside a steep edge they take in its tail.", "The rest of the states lies in shells that aren't named, such as most elements' outer s, or in no orbital, as between the atoms. Most metals' empty p shells aren't projected on, so their neighbours' counts and shares take in part of that weight."], "structure": {"cell": {"a": 2.83, "c": 9.746}, "sites": [["Tc", "4f", "1/3", "2/3", 0.6089], ["C", "2c", "1/3", "2/3", 0.25]], "relaxed_in": "r²SCAN", "starting_structure": "a calculated one from the Open Quantum Materials Database"}, "values": {"filled_shells": {"Tc 4d": {"electrons_per_atom": 5.8, "centre_eV": -3.18, "lower_mark_eV": -6.2, "upper_mark_eV": -0.9}, "C 2p": {"electrons_per_atom": 3.2, "centre_eV": -4.84, "lower_mark_eV": -6.9, "upper_mark_eV": -1.6}}, "states_at_the_fermi_level_per_eV_per_atom": 0.33, "mean_states_per_eV_per_atom_in_ranges_from_the_fermi_level": {"−1.5 to 0 eV": 0.65, "−0.3 to 0 eV": 0.37, "0 to 0.3 eV": 0.3, "0 to 1.5 eV": 0.44}, "shares_at_the_fermi_level_percent": {"Tc 4d": 87, "C 2p": 10, "the rest": 4}, "states_at_the_fermi_level_per_eV_per_atom_of_its_element": {"Tc 4d": 0.43, "C 2p": 0.096}}, "ground_state": {"method": "r²SCAN", "program": "our DFT code", "energy_above_hull_meV_per_atom": 0, "magnetic_order": "none"}, "notes_on_the_results": {"notes": ["Within 1.5 eV of the Fermi level the density of states, per eV and atom and averaged over about 0.1 eV, is highest (1.04) at −1.10 eV. Within 1.5 eV of the Fermi level it is lowest (0.27) at +0.25 eV."]}, "run_times": {"this_property": ["Our DFT code, r²SCAN single point with density of states (6 atoms, 784 k-points, 5,103-point k-mesh for the density of states): 29 s on 4 vCPUs (Intel Xeon)."]}}